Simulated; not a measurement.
{"formula": "PtAuZn", "space_group": "P2/m", "property": "Bader charges", "method": {"name": "r²SCAN, with Bader's analysis of the density", "program": "our DFT code", "known_error": "In our tests on over 100 crystals, our DFT code's and VASP's mean charges of an element differed by 0.01 e in the median, and by about 0.3 e at most, in perchlorates, where our DFT code's match a calculation with all the electrons."}, "notes": ["Sites are numbered by element in the order of the structure's list, and are given only where an element's atoms differ by 0.05 e or more.", "A Bader charge is not an oxidation state: in a salt it's usually smaller, and in an alloy it also counts how the atoms share the space.", "Our own script averages the atoms' charges, and gives any maximum of the density on a bond between two like atoms of a non-metal or metalloid to those atoms.", "Electrons between the atoms, as in an electride, count as an atom's unless the density has a maximum there.", "The values leave out spin–orbit coupling."], "values": {"mean_charges_e": {"Pt": -0.53, "Au": -0.15, "Zn": 0.68}, "charges_of_unlike_sites_e": {"Au1": -0.2, "Au2": -0.11}, "mean_basin_volumes_Å3": {"Pt": 18.5, "Au": 17.1, "Zn": 10.6}}, "structure": {"cell": {"a": 4.66, "b": 2.915, "c": 6.814, "beta": 93.82}, "sites": [["Pt", "2m", 0.2944, 0, 0.6496], ["Au", "1a", 0, 0, 0], ["Au", "1e", 0.5, 0.5, 0], ["Zn", "2n", 0.1987, 0.5, 0.3374]], "relaxed_in": "r²SCAN", "starting_structure": "a calculated one from the Alexandria database"}, "ground_state": {"method": "r²SCAN", "program": "our DFT code", "energy_above_hull_meV_per_atom": 83, "magnetic_order": "none"}, "run_times": {"this_property": ["Our DFT code, r²SCAN single point with Bader charges (6 atoms, 960 k-points): 52 s on 4 vCPUs (Intel Xeon)."]}}